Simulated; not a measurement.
{"formula": "YbMgH4", "space_group": "Cmc2_1", "property": "effective masses", "method": {"name": "r²SCAN without spin–orbit coupling or phonons, as the bare bands' conductivity masses, averaged over each edge's carriers at 300 K", "program": "The DFT code and BoltzTraP2 26.3.1"}, "notes": ["A carrier's mass is the harmonic mean over directions.", "The distance to the next band is the least at one k-point, among the states within 0.1 eV of the edge.", "Spin–orbit coupling on its heavy atoms can change the masses markedly.", "r²SCAN puts ytterbium's filled 4f states too high, so the holes here may be theirs where a real crystal's aren't.", "Coordinates of k are in the reciprocal axes of the conventional cell.", "The remaining notes are on the crystal's structure and ground state.", "r²SCAN binds trivalent Yb too weakly, by about 0.6 eV for each Yb atom beyond its usual error, and divalent YbCl₂ by 0.4, in our tests against measurement.", "r²SCAN puts ytterbium's filled 4f states too high, so the real gap may be much wider than r²SCAN's.", "With spin–orbit coupling a gap in r²SCAN is usually too narrow, so it needn't be nearer the real one than the gap without."], "caution": "Some of these results are doubtful; see the notes after them.", "values": {"electron_mass_mₑ": 1.1, "electron_masses_by_direction_mₑ": {"along a": 0.94, "along b": 1.0, "along c": 1.3}, "electron_density_of_states_mass_mₑ": 1.6, "effective_density_of_conduction_states_at_300_K_per_cm3": 5.3e+19, "conduction_bottom_at": "near k = (0.3, 0, 0)", "distance_to_the_next_conduction_band_eV": 1.1, "hole_mass_mₑ": 11, "hole_masses_by_direction_mₑ": {"along a": 7.2, "along c": 11, "along b": 31}, "hole_density_of_states_mass_mₑ": 12, "effective_density_of_valence_states_at_300_K_per_cm3": 1e+21, "valence_top_at": "zone-boundary point k = (0, 1, 0)", "distance_to_the_next_valence_band_eV": 0.02}, "structure": {"cell": {"a": 3.661, "b": 13.079, "c": 5.325}, "sites": [["Yb", "4a", 0, 0.1638, 0], ["Mg", "4a", 0, 0.4176, 0.0596], ["H", "4a", 0, 0.0787, 0.6259], ["H", "4a", 0, 0.2944, 0.2677], ["H", "4a", 0, 0.3265, 0.7772], ["H", "4a", 0, 0.4482, 0.4356]], "relaxed_in": "r²SCAN", "starting_structure": "a calculated one from the Alexandria database"}, "ground_state": {"method": "r²SCAN", "program": "dft", "energy_above_hull_meV_per_atom": 38, "magnetic_order": "none"}, "notes_on_the_results": {"notes": ["The gap of these bands, 0.30 eV, is well under HSE06's, 1.74, so their edges may be other states than the real ones, or have other shapes.", "The remaining notes are on the crystal's structure and ground state.", "Spin–orbit coupling takes the ground state's density of states at the Fermi level from 0.00 to 0.29 per eV per atom."], "on_the_method": {"known_error": "We have no test on bands as narrow as its holes', whose masses depend strongly on the functional, and whose real carriers often hop as small polarons."}}, "run_times": {"this_property": ["r²SCAN single point with band energies, 2 runs (12 atoms, 162 k-points): 7 s (bands at 2 k-points) and 10 s (bands at 83 k-points) on 4 vCPUs (AMD EPYC).", "r²SCAN single point with band energies, 4 runs (12 atoms, 162 k-points): from 7 s (bands at 254 k-points) to 19 s (bands at 291 k-points) on 16 vCPUs, summing to 52 s.", "BoltzTraP2, band interpolation and Boltzmann transport (12 atoms, 15 bands, 588 irreducible k-points): 13 s on 4 vCPUs (AMD EPYC).", "Together these used 16 vCPU-minutes."]}}